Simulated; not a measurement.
{"formula": "Rb2GdYS4", "space_group": "P-3m1", "property": "band gap", "method": {"name": "HSE06, without phonons or spin–orbit coupling", "program": "dft", "known_error": "In our tests on 150 semiconductors to which it gave 1 to 4 eV, HSE06 missed the measured gap by 0.3 eV on average, and was up to about 1 eV too narrow in ionic ones."}, "notes": ["Whether the gap is direct is judged in the zone of the magnetic cell, which is twice as large as the crystal's primitive cell and folds its bands.", "HSE06 with spin–orbit coupling isn't set up here for magnets.", "The remaining notes are on the crystal's structure and ground state.", "r²SCAN+rVV10 can choose the wrong magnetic order, or give one to a crystal that really has none."], "values": {"band_gap_eV": 3.28, "gap_type": "direct", "least_direct_gap_eV": 3.28, "band_gap_with_spin_orbit_eV": null}, "structure": {"cell": {"a": 4.063, "c": 15.239}, "sites": [["Rb", "2d", "1/3", "2/3", 0.2509], ["Gd", "1a", 0, 0, 0], ["Y", "1b", 0, 0, 0.5], ["S", "2d", "1/3", "2/3", 0.5965], ["S", "2d", "1/3", "2/3", 0.9016]], "relaxed_in": "r²SCAN+rVV10", "starting_structure": "a calculated one from the Open Quantum Materials Database"}, "ground_state": {"method": "r²SCAN+rVV10", "program": "dft", "energy_above_hull_meV_per_atom": 1, "band_gap_eV": 2.68, "magnetic_order": "antiferromagnetic"}, "run_times": {"this_property": ["HSE06 single point with band energies (16 atoms, 18 k-points, bands at 5 k-points, spin-polarised): 45 s on 16 vCPUs (AMD EPYC)."]}}